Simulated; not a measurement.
{"formula": "La2Fe9Al", "space_group": "Cmmm", "property": "magnetic moments under pressure", "method": {"name": "r²SCAN, from cells of slightly less and more volume with the shape and atoms relaxed, at 0 K", "program": "dft", "known_error": "In our tests of r²SCAN on three strongly magnetic metals, the net moment's fall with pressure was within 12% of the measured one in two of them, but three times too small in YFe₂, and in 29 crystals whose d ln m/d ln V was 1 or more, another meta-GGA found no magnetic order in half, and typically differed by a factor of two in the rest."}, "notes": ["The remaining notes are on the crystal's structure and ground state.", "r²SCAN puts the magnetic metals Cr, Fe and Co too low in energy beside many of their compounds, so one that has been made can seem unstable, most of all where that element is among its competing phases.", "r²SCAN can give a metal moments that are too large, or that the real one lacks, and can choose the wrong order."], "caution": "Some of these results are doubtful; see the notes after them.", "structure": {"cell": {"a": 5.184, "b": 9.181, "c": 8.042}, "sites": [["La", "4k", 0, 0, 0.2387], ["Fe", "2b", 0.5, 0, 0], ["Fe", "4e", 0.25, 0.25, 0], ["Fe", "4f", 0.25, 0.25, 0.5], ["Fe", "8n", 0, 0.3284, 0.247], ["Al", "2c", 0.5, 0, 0.5]], "relaxed_in": "r²SCAN", "starting_structure": "a guess, made by putting other elements into another crystal's structure, and relaxing or resizing it with learned potentials"}, "values": {"log_moment_slope_with_log_volume": null, "hydrostatic_bulk_modulus_GPa": null}, "ground_state": {"method": "r²SCAN", "program": "dft", "energy_above_hull_meV_per_atom": 135, "magnetic_order": "ferromagnetic"}, "notes_on_the_results": {"notes": ["Under pressure the cell's shape doesn't follow smoothly, so the numbers that follow may be far off, and don't count as results. With 2% less and more volume (steps of 0.02 in ln V), and the shape and atoms relaxed, in the same magnetic order, the pressure changes by +1.98 and −1.73 GPa, which is a bulk modulus of 92.6 GPa. Each 1% of volume changes a by 0.46%, b by 0.40% and c by 0.14%. The integral of the spin density's size, which is 2.29 μB per atom, changes by −1.65% when squeezed and by +1.67% when stretched, so d ln m/d ln V is 0.83. The net moment changes by −0.193 and +0.189 μB per formula unit."]}, "run_times": {"this_property": ["r²SCAN relaxation in a fixed cell, 8 runs (12 atoms, 480 k-points, spin-polarised): from 36 s (1 step) to 1.8 min (4 steps) on 16 vCPUs (Intel Xeon), summing to 10 min."]}}